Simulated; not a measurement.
{"formula": "Sr2AlSnS5", "space_group": "Cmc2_1", "property": "Mössbauer parameters", "of": {"nucleus": "119Sn"}, "method": {"name": "r²SCAN", "program": "dft", "known_error": "In our tests its isomer shifts missed 27 measured ones by 0.12 mm/s on average, and its splittings were typically a quarter off, and too large for tin(II)."}, "notes": ["The parameters are for atoms at rest. Velocities are for the γ ray of 23.87 keV. The splitting has the sign of eQVzz, for the excited level's tabulated quadrupole moment Q of −132 mb (Stone, IAEA, INDC(NDS)-0833, 2021).", "The isomer shift is against CaSnO₃ or SnO₂, from the density at the nucleus by a straight line that is fitted to the measured shifts of 27 sites. How well it ranks similar crystals hasn't been tested.", "Spin–orbit coupling is left out, which can move the gradients at and beside Sn. In our tests it moved some heavy elements' by next to nothing, and Bi's in Bi₂Se₃ by over half."], "structure": {"cell": {"a": 3.885, "b": 17.647, "c": 12.522}, "sites": [["Sr", "4a", 0, 0.1105, 0], ["Sr", "4a", 0, 0.1279, 0.3539], ["Al", "4a", 0, 0.4463, 0.2527], ["Sn", "4a", 0, 0.2089, 0.6456], ["S", "4a", 0, 0.0323, 0.6571], ["S", "4a", 0, 0.2846, 0.9997], ["S", "4a", 0, 0.322, 0.3016], ["S", "4a", 0, 0.3502, 0.6737], ["S", "4a", 0, 0.495, 0.9086]], "relaxed_in": "r²SCAN", "starting_structure": "a calculated one from the Alexandria database"}, "values": {"sites": {"Sn": {"isomer_shift_mm_per_s": 2.69, "quadrupole_splitting_mm_per_s": 0.48, "Vzz_1e21_V_per_m2": -5.72, "asymmetry": 0.35, "Vzz_axis": "towards a neighbouring S"}}}, "ground_state": {"method": "r²SCAN", "program": "dft", "energy_above_hull_meV_per_atom": 68, "magnetic_order": "none"}, "notes_on_the_results": {"notes": ["By Löwdin's projections, Sn's valence shell holds 1.54 s and 1.78 p electrons, of which the p orbital along the axis of Vzz holds 0.61 electrons, and the two across it 0.58 each on average. These counts move charge from anions to cations, so they compare only between sites with like neighbours, and to about 0.03 electron. In our tests an imbalance of under 0.2 electron followed the gradient poorly. In a few test crystals an s electron was worth about +3.6 mm/s of shift, and a p electron −0.4."]}, "run_times": {"this_property": ["r²SCAN single point with electric field gradients, 2 runs (18 atoms): 22 s (240 k-points) and 33 s (540 k-points) on 16 vCPUs (AMD EPYC).", "r²SCAN single point (18 atoms, 240 k-points): 37 s on 16 vCPUs (AMD EPYC).", "Together these used 25 vCPU-minutes."]}}